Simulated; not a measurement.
{"formula": "LiFe(SO4)2", "space_group": "P2_1", "property": "band gap", "method": {"name": "HSE06, without phonons or spin–orbit coupling", "program": "dft", "known_error": "In our tests on 44 magnetic insulators of 3d metals, HSE06 missed the measured gap, mostly an edge of absorption, by 0.7 eV on average, and was usually too wide."}, "notes": ["Excitations within a partly filled d shell can absorb light far below this gap.", "Coordinates of k are in the reciprocal axes of the conventional cell.", "The remaining notes are on the crystal's structure and ground state.", "r²SCAN+U can choose the wrong magnetic order, or give one to a crystal that really has none."], "structure": {"cell": {"a": 4.812, "b": 8.405, "c": 6.758, "beta": 95.57}, "sites": [["Li", "2a", 0.1958, 0, 0.2808], ["Fe", "2a", 0.252, 0.0276, 0.7542], ["S", "2a", 0.2099, 0.7068, 0.0111], ["S", "2a", 0.2942, 0.348, 0.4886], ["O", "2a", -0.0028, 0.4028, 0.4574], ["O", "2a", 0.0661, 0.6687, 0.1911], ["O", "2a", 0.0824, 0.6335, 0.8334], ["O", "2a", 0.1971, 0.8843, 0.9896], ["O", "2a", 0.295, 0.1709, 0.5116], ["O", "2a", 0.4352, 0.4204, 0.6632], ["O", "2a", 0.4296, 0.3857, 0.3053], ["O", "2a", 0.4933, 0.1592, 0.9471]], "relaxed_in": "r²SCAN+U (U = 2.5 eV on Fe)", "starting_structure": "a calculated one from the Alexandria database"}, "values": {"band_gap_eV": 3.5, "gap_type": "indirect, but nearly direct", "valence_top_at": "zone-boundary point k = (0, 0, 0.5)", "conduction_bottom_at": "zone-boundary point k = (0.5, 0, 0)", "least_direct_gap_eV": 3.52, "least_direct_gap_at": "zone-boundary point k = (0, 0, 0.5)", "sizes_of_the_largest_moments_within_atomic_spheres_μB": {"Fe": 4.1}}, "measured": ["Measured on LiFe(SO4)2 (P21/c): ordered moment 4.33 μB (for Fe, 1.85 K, neutron powder diffraction)."], "ground_state": {"method": "r²SCAN+U", "program": "dft", "energy_above_hull_meV_per_atom": 10, "band_gap_eV": 2.41, "magnetic_order": "antiferromagnetic"}, "run_times": {"this_property": ["HSE06 single point with band energies (24 atoms, 24 k-points, bands at 4 k-points, spin-polarised): 70 s on 16 vCPUs (Intel Xeon)."]}}